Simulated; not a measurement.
{"material": "amorphous Y₀.₈La₀.₂O₁.₅ on 4H-SiC", "family": "amorphous insulators on GaN and silicon carbide", "design": {"channel": "4H-SiC", "host": "Y", "guest": "La", "share": 0.2, "nitrogen": 0}, "what": "one cell of amorphous Y₀.₈La₀.₂O₁.₅", "formula": "La8Y32O60", "method": "Quenched from the melt with the learned potential PET-MAD, which also gave the vibrations, and relaxed with its cell in r²SCAN (our DFT code). The gap with vibrations is from one snapshot, so its difference from the gap at rest is noisy. A gap is at Γ. It passes over one filled level for every 20 anions, and up to as many empty ones that are spread over fewer than ten atoms. The optical permittivity is from r²SCAN in VASP.", "check_against_measurements": {"summary": "Barriers for holes were compared with 18 photoemission values from three groups, mostly of simple oxides on GaN. A change of insulator within one group's values was 0.63 eV off, against 1.03 eV for predicting no change, but among the metal oxides alone it was hardly better than predicting no change. Barriers for electrons failed the same check (1.6 eV off, no better than no change), and oxynitrides, the interface's own dipole and the other properties are unchecked.", "properties": {"barrier for holes": {"bar": "missed, with an error in a change of 0.63 eV, where 0.5 was allowed and predicting no change gives 1.03", "least_change_taken_as_resolved": "0.65 eV"}}, "failed": {"barrier for electrons": "an error in a change of 1.63 eV, against a bar of 0.50 and 1.60 for predicting no change"}}, "known_limit": "Against 12 measured cases on GaN and SiC, ten of this method's conduction edges were within about 0.8 eV, as often high as low. MgO's was about 3 eV too low, and that of an oxide of Al and Ti 1.5 eV too high. So a change in the barrier for electrons between insulators was no better than predicting none.", "caveats": ["By our own rule, a cell is partly crystallised if its cations' strongest Bragg peak is over half a perfect crystal's. Glassy ones have 0.15 to 0.4 of it, and some lie between.", "The hybrid's gaps of these glasses can miss those of real films by about 2 eV either way. Silica's is 9.9 eV against a measured 8.9 (Afanas'ev and Stesmans, 2000), and MgO's barriers on GaN are 2.3 eV for holes and 0.1 for electrons, against a measured 1.2 and 2.8 (Supardan and colleagues, 2019)."], "quench_ps": 14.1, "partly_crystallised": true, "density_g_cm3": 5.18, "optical_permittivity_zz": 3.846, "gap_ev": {"r2scan": 3.704, "hse06": 4.682, "dielectric_dependent_pbe0": 5.5, "dielectric_dependent_pbe0_with_vibrations": 5.139}, "cations": {"La": {"anions_around": 6.375, "median_bond_angstrom": 2.476}, "Y": {"anions_around": 5.875, "median_bond_angstrom": 2.265}}, "largest_force_left_ev_angstrom": 0.034, "structure_from_learned_potential": {"lattice_angstrom": [[11.655, 0.0, 0.0], [0.0, 11.655, 0.0], [0.0, 0.0, 11.655]], "sites_fractional": [["O", 0.9433, 0.9687, 0.7515], ["Y", 0.3746, 0.2837, 0.1524], ["Y", 0.2998, 0.0969, 0.7954], ["O", 0.939, 0.2121, 0.661], ["La", 0.0135, 0.2972, 0.3065], ["O", 0.4761, 0.021, 0.9805], ["Y", 0.6064, 0.3376, 0.718], ["La", 0.2855, 0.2485, 0.4943], ["O", 0.1895, 0.5146, 0.8704], ["Y", 0.3172, 0.8157, 0.7105], ["Y", 0.9731, 0.7928, 0.4431], ["O", 0.7348, 0.125, 0.1037], ["O", 0.6851, 0.6088, 0.097], ["O", 0.4342, 0.9619, 0.7505], ["O", 0.1989, 0.7618, 0.864], ["Y", 0.8542, 0.5625, 0.577], ["O", 0.1864, 0.1768, 0.6537], ["O", 0.6913, 0.1833, 0.6377], ["Y", 0.5749, 0.1709, 0.9927], ["O", 0.9962, 0.3411, 0.9291], ["O", 0.9472, 0.5944, 0.1051], ["Y", 0.342, 0.9502, 0.1023], ["O", 0.9441, 0.1076, 0.9383], ["O", 0.5106, 0.4814, 0.8301], ["O", 0.4002, 0.0782, 0.5043], ["O", 0.1839, 0.8815, 0.184], ["O", 0.6891, 0.9619, 0.7725], ["O", 0.0225, 0.4945, 0.6586], ["O", 0.0244, 0.145, 0.1685], ["Y", 0.1632, 0.5288, 0.5211], ["Y", 0.8301, 0.7003, 0.0007], ["Y", 0.0792, 0.3256, 0.7359], ["O", 0.8492, 0.3558, 0.1743], ["O", 0.6126, 0.9433, 0.4964], ["O", 0.4292, 0.8585, 0.2774], ["O", 0.4023, 0.501, 0.1145], ["Y", 0.1136, 0.1922, 0.0093], ["O", 0.6268, 0.1314, 0.3652], ["Y", 0.0951, 0.0143, 0.2873], ["Y", 0.5505, 0.8794, 0.8899], ["O", 0.1614, 0.4015, 0.387], ["O", 0.6996, 0.6917, 0.6363], ["O", 0.569, 0.2962, 0.1372], ["Y", 0.7706, 0.0109, 0.4041], ["La", 0.7925, 0.5394, 0.2771], ["O", 0.8545, 0.1836, 0.3828], ["Y", 0.5446, 0.0558, 0.6319], ["Y", 0.5781, 0.765, 0.1771], ["La", 0.0644, 0.0387, 0.5925], ["O", 0.3268, 0.5839, 0.4017], ["Y", 0.8186, 0.2904, 0.5359], ["Y", 0.8121, 0.9537, 0.1327], ["O", 0.9203, 0.7238, 0.8402], ["Y", 0.0808, 0.4793, 0.0214], ["O", 0.4518, 0.7272, 0.8147], ["O", 0.4578, 0.7408, 0.5584], ["Y", 0.2563, 0.4996, 0.254], ["Y", 0.6359, 0.7633, 0.4645], ["O", 0.9282, 0.9241, 0.2943], ["O", 0.2414, 0.4009, 0.6375], ["O", 0.9624, 0.7178, 0.6138], ["O", 0.1888, 0.9557, 0.7311], ["Y", 0.0807, 0.6499, 0.7545], ["Y", 0.0655, 0.735, 0.178], ["O", 0.9031, 0.4369, 0.4384], ["O", 0.2113, 0.259, 0.8615], ["La", 0.2967, 0.7759, 0.414], ["O", 0.6879, 0.8915, 0.2689], ["Y", 0.5031, 0.485, 0.4049], ["La", 0.566, 0.4619, 0.0252], ["Y", 0.4833, 0.0255, 0.3507], ["La", 0.3291, 0.648, 0.9676], ["Y", 0.7033, 0.2544, 0.2611], ["Y", 0.533, 0.6167, 0.6846], ["O", 0.1004, 0.6702, 0.3538], ["O", 0.6708, 0.4075, 0.3621], ["O", 0.6977, 0.8407, 0.0237], ["O", 0.1229, 0.1547, 0.4116], ["Y", 0.8275, 0.8307, 0.6988], ["O", 0.2162, 0.0381, 0.9709], ["O", 0.8665, 0.9244, 0.5366], ["Y", 0.344, 0.3758, 0.8037], ["O", 0.1782, 0.3505, 0.1278], ["O", 0.8159, 0.6793, 0.4195], ["O", 0.2105, 0.6897, 0.6155], ["O", 0.3869, 0.3601, 0.3216], ["La", 0.0607, 0.9173, 0.8999], ["O", 0.9449, 0.8375, 0.0611], ["O", 0.5869, 0.6429, 0.3282], ["O", 0.4457, 0.2229, 0.7253], ["O", 0.1323, 0.9041, 0.4473], ["Y", 0.8193, 0.1095, 0.7752], ["O", 0.7094, 0.2534, 0.8839], ["O", 0.3685, 0.104, 0.2098], ["Y", 0.8518, 0.2528, 0.0165], ["O", 0.4309, 0.2938, 0.9653], ["O", 0.4437, 0.794, 0.0439], ["O", 0.5101, 0.4559, 0.5884], ["O", 0.1886, 0.6146, 0.1128], ["O", 0.7533, 0.4257, 0.6507]]}, "structure_after_r2scan": {"lattice_angstrom": [[11.443, 0.28, -0.084], [0.28, 11.88, 0.405], [-0.084, 0.405, 11.613]], "sites_fractional": [["O", 0.9378, 0.965, 0.7523], ["Y", 0.3799, 0.2839, 0.1579], ["Y", 0.2985, 0.0979, 0.7893], ["O", 0.9334, 0.2134, 0.6578], ["La", 0.0155, 0.2997, 0.3038], ["O", 0.4821, 0.0191, 0.9845], ["Y", 0.6049, 0.3371, 0.7203], ["La", 0.2852, 0.2556, 0.496], ["O", 0.1973, 0.5153, 0.8774], ["Y", 0.3135, 0.821, 0.7024], ["Y", 0.9759, 0.7963, 0.4462], ["O", 0.7417, 0.1181, 0.1023], ["O", 0.6818, 0.6075, 0.0981], ["O", 0.4311, 0.9606, 0.7486], ["O", 0.1969, 0.761, 0.8543], ["Y", 0.8535, 0.566, 0.5828], ["O", 0.178, 0.1797, 0.6484], ["O", 0.6864, 0.189, 0.635], ["Y", 0.5739, 0.1689, 0.9905], ["O", 0.0015, 0.3454, 0.9366], ["O", 0.947, 0.595, 0.1229], ["Y", 0.3434, 0.9507, 0.1051], ["O", 0.9613, 0.1146, 0.925], ["O", 0.5104, 0.4784, 0.8315], ["O", 0.405, 0.0912, 0.5085], ["O", 0.183, 0.8802, 0.1886], ["O", 0.6864, 0.9642, 0.7749], ["O", 0.025, 0.499, 0.662], ["O", 0.0188, 0.1585, 0.1607], ["Y", 0.1624, 0.5317, 0.5192], ["Y", 0.8292, 0.7009, 0.0056], ["Y", 0.0705, 0.3211, 0.7299], ["O", 0.8405, 0.3576, 0.1673], ["O", 0.6157, 0.9464, 0.499], ["O", 0.4357, 0.8605, 0.2808], ["O", 0.4111, 0.4969, 0.1158], ["Y", 0.1291, 0.1956, 0.0098], ["O", 0.6184, 0.1162, 0.3287], ["Y", 0.0959, 0.0173, 0.2833], ["Y", 0.5457, 0.8786, 0.8908], ["O", 0.1582, 0.4069, 0.3865], ["O", 0.6987, 0.6942, 0.6343], ["O", 0.5725, 0.2921, 0.1302], ["Y", 0.7698, 0.0114, 0.3982], ["La", 0.7948, 0.54, 0.2851], ["O", 0.8511, 0.1823, 0.3888], ["Y", 0.5506, 0.0574, 0.637], ["Y", 0.5762, 0.759, 0.1772], ["La", 0.0579, 0.0462, 0.5854], ["O", 0.3292, 0.5778, 0.3985], ["Y", 0.8061, 0.3007, 0.5271], ["Y", 0.8022, 0.9428, 0.1363], ["O", 0.9147, 0.7104, 0.8439], ["Y", 0.0781, 0.4815, 0.0233], ["O", 0.4559, 0.7271, 0.8121], ["O", 0.4531, 0.7494, 0.5516], ["Y", 0.2621, 0.4959, 0.2537], ["Y", 0.6354, 0.7684, 0.455], ["O", 0.9274, 0.9314, 0.2921], ["O", 0.2399, 0.3973, 0.6374], ["O", 0.9576, 0.7184, 0.6171], ["O", 0.1868, 0.9617, 0.7275], ["Y", 0.0833, 0.6489, 0.7547], ["Y", 0.0674, 0.7351, 0.1796], ["O", 0.9053, 0.4403, 0.4414], ["O", 0.2099, 0.2569, 0.8527], ["La", 0.295, 0.7695, 0.4078], ["O", 0.69, 0.8726, 0.2773], ["Y", 0.5069, 0.4804, 0.4086], ["La", 0.5792, 0.4599, 0.0247], ["Y", 0.4732, 0.0236, 0.357], ["La", 0.3325, 0.6466, 0.9661], ["Y", 0.7062, 0.255, 0.2603], ["Y", 0.5322, 0.6189, 0.6822], ["O", 0.101, 0.6759, 0.3602], ["O", 0.6768, 0.3909, 0.3749], ["O", 0.6914, 0.837, 0.0306], ["O", 0.1247, 0.1548, 0.4025], ["Y", 0.8241, 0.8331, 0.6981], ["O", 0.2194, 0.0356, 0.9667], ["O", 0.8718, 0.9274, 0.5361], ["Y", 0.3392, 0.3787, 0.8093], ["O", 0.1819, 0.3537, 0.1336], ["O", 0.8213, 0.6815, 0.419], ["O", 0.2137, 0.6857, 0.6142], ["O", 0.3943, 0.356, 0.3281], ["La", 0.0663, 0.9226, 0.9002], ["O", 0.9413, 0.836, 0.0594], ["O", 0.5932, 0.6346, 0.3348], ["O", 0.4491, 0.2201, 0.7347], ["O", 0.1349, 0.9062, 0.448], ["Y", 0.8209, 0.112, 0.7764], ["O", 0.7113, 0.2496, 0.8834], ["O", 0.349, 0.1033, 0.208], ["Y", 0.8627, 0.242, 0.0222], ["O", 0.4189, 0.2889, 0.9716], ["O", 0.4362, 0.7933, 0.0442], ["O", 0.507, 0.4623, 0.5921], ["O", 0.1875, 0.6152, 0.1103], ["O", 0.7513, 0.4277, 0.6504]]}, "run_times": ["r²SCAN and HSE06 on the channel's crystal in our DFT code (8 atoms): 8 s on 16 vCPUs (Intel Xeon).", "melt, quench and vibrations of the glass with PET-MAD, 6 runs (100 atoms): 1,432 to 2,539 s each on 4 vCPUs (AMD EPYC).", "r²SCAN relaxation of the glass in our DFT code, 6 runs (100 atoms): 116 to 353 s each on 16 vCPUs (AMD EPYC, Intel Xeon).", "levels of the glass in our DFT code, once with HSE06 and twice with dielectric-dependent PBE0, 6 runs (100 atoms): 245 to 661 s each on 16 vCPUs (AMD EPYC, Intel Xeon).", "melt and quench of the insulator on the channel with PET-MAD, 10 runs (270 atoms): 729 to 1,856 s each on 16 vCPUs (AMD EPYC, Intel Xeon).", "r²SCAN relaxation of the stack in our DFT code, 10 runs (366 atoms): 270 to 1,092 s each on 16 vCPUs (Intel Xeon)."]}